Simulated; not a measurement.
{"formula": "Ta6C3N", "space_group": "R3", "property": "electric field gradients and quadrupole couplings", "method": {"name": "r²SCAN", "program": "dft", "known_error": "In our tests on 74 crystals, 83 quadrupole couplings of various elements lay typically 10% from the measured ones, and within 25% four times in five, though small ones can be far off."}, "notes": ["The gradients are for atoms at rest. Vzz is the tensor's principal value of largest size. A coupling is the size of eQVzz/h, for the isotope's tabulated quadrupole moment Q (Stone, IAEA, INDC(NDS)-0833, 2021). A site's number counts its element's sites in the structure's order.", "Spin–orbit coupling is left out, which can move the gradients at and beside Ta. In our tests it moved some heavy elements' by next to nothing, and Bi's in Bi₂Se₃ by over half."], "caution": "Some of these results are doubtful; see the notes after them.", "structure": {"cell": {"a": 5.401, "c": 15.026}, "sites": [["Ta", "9b", 0, 0.3268, 0], ["Ta", "9b", 0.0081, 0.6688, 0.1668], ["C", "3a", 0, 0, 0.0898], ["C", "3a", 0, 0, 0.4104], ["C", "3a", 0, 0, 0.9098], ["N", "3a", 0, 0, 0.5913]], "relaxed_in": "r²SCAN", "starting_structure": "a calculated one from the Alexandria database"}, "values": {"sites": {"Ta1": {"Vzz_1e21_V_per_m2": 17.3, "asymmetry": 0.65, "isotope": "181Ta", "quadrupole_coupling_size_MHz": 1328, "highest_NQR_line_MHz": 272}, "Ta2": {"Vzz_1e21_V_per_m2": 21.9, "asymmetry": 0.89, "isotope": "181Ta", "quadrupole_coupling_size_MHz": 1676, "highest_NQR_line_MHz": 328}, "C1": {"Vzz_1e21_V_per_m2": 0.25, "asymmetry": 0.0}, "C2": {"Vzz_1e21_V_per_m2": 0.09, "asymmetry": 0.0}, "C3": {"Vzz_1e21_V_per_m2": 0.09, "asymmetry": 0.0}, "N": {"Vzz_1e21_V_per_m2": 0.0}}}, "ground_state": {"method": "r²SCAN", "program": "dft", "energy_above_hull_meV_per_atom": 74, "magnetic_order": "none"}, "notes_on_the_results": {"notes": ["At N, Vzz is under 0.005 in size, and is counted as zero.", "At Ta1, Ta2, C1, C2 and C3, a coarser mesh of k-points may change the gradient by up to a quarter, or by 0.04 × 10²¹ V/m² where it is small.", "Where the asymmetry is near 1, Vzz's sign and axis say little."]}, "run_times": {"this_property": ["r²SCAN single point with electric field gradients, 2 runs (10 atoms): 13 s (12×12×12 k-mesh) and 28 s (15×15×15 k-mesh) on 16 vCPUs (AMD EPYC)."]}}